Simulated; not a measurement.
{"formula": "Ta12Cr", "space_group": "R-3m", "property": "electric field gradients and quadrupole couplings", "method": {"name": "r²SCAN", "program": "dft", "known_error": "In our tests on 74 crystals, 83 quadrupole couplings of various elements lay typically 10% from the measured ones, and within 25% four times in five, though small ones can be far off."}, "notes": ["The gradients are for atoms at rest. Vzz is the tensor's principal value of largest size. A coupling is the size of eQVzz/h, for the isotope's tabulated quadrupole moment Q (Stone, IAEA, INDC(NDS)-0833, 2021). A site's number counts its element's sites in the structure's order.", "Spin–orbit coupling is left out, which can move the gradients at and beside Ta. In our tests it moved some heavy elements' by next to nothing, and Bi's in Bi₂Se₃ by over half.", "The remaining notes are on the crystal's structure and ground state.", "r²SCAN puts the magnetic metals Cr, Fe and Co too low in energy beside many of their compounds, so one that has been made can seem unstable, most of all where that element is among its competing phases."], "caution": "Some of these results are doubtful; see the notes after them.", "values": {"sites": {"Ta1": {"Vzz_1e21_V_per_m2": -9.67, "asymmetry": 0.0, "isotope": "181Ta", "quadrupole_coupling_size_MHz": 741, "highest_NQR_line_MHz": 159}, "Ta2": {"Vzz_1e21_V_per_m2": -6.75, "asymmetry": 0.0, "isotope": "181Ta", "quadrupole_coupling_size_MHz": 517, "highest_NQR_line_MHz": 111}, "Ta3": {"Vzz_1e21_V_per_m2": 34.8, "asymmetry": 0.0, "isotope": "181Ta", "quadrupole_coupling_size_MHz": 2664, "highest_NQR_line_MHz": 571}, "Ta4": {"Vzz_1e21_V_per_m2": 9.35, "asymmetry": 0.29, "isotope": "181Ta", "quadrupole_coupling_size_MHz": 717, "highest_NQR_line_MHz": 152}, "Cr": {"Vzz_1e21_V_per_m2": -1.46, "asymmetry": 0.0, "Vzz_axis": "along c", "isotope": "53Cr", "quadrupole_coupling_size_MHz": 5.31, "highest_NQR_line_MHz": 2.65}}}, "structure": {"cell": {"a": 5.425, "c": 27.686}, "sites": [["Ta", "6c", 0, 0, 0.1674], ["Ta", "6c", 0, 0, 0.3521], ["Ta", "6c", 0, 0, 0.4542], ["Ta", "18h", 0.1665, 0.8335, 0.7405], ["Cr", "3a", 0, 0, 0]], "relaxed_in": "r²SCAN", "starting_structure": "a calculated one from the Open Quantum Materials Database"}, "ground_state": {"method": "r²SCAN", "program": "dft", "energy_above_hull_meV_per_atom": 100, "magnetic_order": "none"}, "notes_on_the_results": {"notes": ["By Löwdin's projections, Cr's d orbitals hold 5.30 electrons, and dxy + dx²−y² − (dxz + dyz)/2 − dz² is −0.30, with z along the axis of Vzz. These counts move charge from anions to cations, so they compare only between sites with like neighbours, and to about 0.03 electron. A positive imbalance makes Vzz more positive, but uneven p orbitals, which aren't counted, often outweigh it.", "At Ta1, Ta2, Ta3 and Ta4, a coarser mesh of k-points may change the gradient by up to a quarter, or by 0.04 × 10²¹ V/m² where it is small."]}, "run_times": {"this_property": ["r²SCAN single point with electric field gradients (13 atoms, 864 k-points): 15 s on 16 vCPUs (Intel Xeon).", "r²SCAN single point with electric field gradients (13 atoms, 400 k-points): 33 s on 4 vCPUs (Intel Xeon).", "r²SCAN single point (13 atoms, 400 k-points): 51 s on 4 vCPUs (Intel Xeon).", "Together these used 9.6 vCPU-minutes."]}}